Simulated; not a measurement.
{"formula": "CaY2ScCo", "space_group": "P4/mmm", "property": "orbital make-up of the electronic states", "method": {"name": "r²SCAN, with Löwdin's projections of the states", "program": "our DFT code", "known_error": "In our tests on 61 crystals, our DFT code and VASP agreed within 0.05 eV on a centre and 1 point on a share nine times in ten, but another choice of orbitals often changes a share by 10 to 60% of itself, and typically moves a centre by 0.1 eV, or by 0.3 for an early metal's d and 0.7 for a metal's p."}, "notes": ["Our DFT code projects the states on free atoms' orbitals, made orthogonal by Löwdin's method, and our own script averages over energy, so counts and shares are approximate.", "A shell's centre is the mean energy of the middle 80% of its filled states, over all its element's atoms, and its marks are the means around their 10% and 90% points. Its count includes its share of the bonds, so a formally empty shell has one too.", "Energies are from the Fermi level, and states are counted down to −12 eV, or −17 for Y 4d and Sc 3d. A shell may have gaps between its marks, so its centre is a mean and needn't be a level. Weight in a distant band can pull a mark far out, and the centre too.", "Densities of states are of both spins, and are converged to about 5%, except beside narrow peaks and in dips. Those at the Fermi level are averaged over about 0.1 eV, so beside a steep edge they take in its tail.", "The rest of the states lies in shells that aren't named, such as most elements' outer s, or in no orbital, as between the atoms. Most metals' empty p shells aren't projected on, so their neighbours' counts and shares take in part of that weight.", "The empty d shell of Ca is projected on for the shares, and not for the counts.", "The d shells of Ca, Y and Sc are wide enough to take in part of the neighbours' states, so their weight in the filled states and at the Fermi level can be too high.", "The remaining notes are on the crystal's structure and ground state.", "r²SCAN puts the magnetic metals Cr, Fe and Co too low in energy beside many of their compounds, so one that has been made can seem unstable, most of all where that element is among its competing phases.", "r²SCAN can give a metal moments that are too large, or that the real one lacks, and can choose the wrong order."], "structure": {"cell": {"a": 5.389, "c": 4.925}, "sites": [["Ca", "1a", 0, 0, 0], ["Y", "2e", 0, 0.5, 0.5], ["Sc", "1c", 0.5, 0.5, 0], ["Co", "1d", 0.5, 0.5, 0.5]], "relaxed_in": "r²SCAN", "starting_structure": "a calculated one from the Alexandria database"}, "values": {"filled_shells": {"Y 4d": {"electrons_per_atom": 2.2, "centre_eV": -1.47, "lower_mark_eV": -2.6, "upper_mark_eV": -0.3}, "Sc 3d": {"electrons_per_atom": 1.7, "centre_eV": -1.53, "lower_mark_eV": -2.6, "upper_mark_eV": -0.2}, "Co 3d": {"electrons_per_atom": 8.0, "centre_eV": -2.05, "lower_mark_eV": -2.5, "upper_mark_eV": -1.3}}, "states_at_the_fermi_level_per_eV_per_atom": 0.99, "mean_states_per_eV_per_atom_in_ranges_from_the_fermi_level": {"−1.5 to 0 eV": 0.8, "−0.3 to 0 eV": 0.66, "0 to 0.3 eV": 1.5, "0 to 1.5 eV": 1.47}, "shares_at_the_fermi_level_percent": {"Y 4d": 40, "Sc 3d": 23, "Ca 3d": 13, "Co 3d": 7, "the rest": 17}, "states_at_the_fermi_level_per_eV_per_atom_of_its_element": {"Ca 3d": 0.64, "Y 4d": 0.99, "Sc 3d": 1.15, "Co 3d": 0.35}}, "ground_state": {"method": "r²SCAN", "program": "our DFT code", "energy_above_hull_meV_per_atom": 147, "magnetic_order": "antiferromagnetic"}, "notes_on_the_results": {"notes": ["Within 1.5 eV of the Fermi level the density of states, per eV and atom and averaged over about 0.1 eV, is highest (2.07) at +1.20 eV. Within 1.5 eV of the Fermi level it is lowest (0.58) at −0.15 eV."]}, "run_times": {"this_property": ["Our DFT code, r²SCAN single point with density of states, 4 runs (10 atoms, 196 k-points, 936-point k-mesh for the density of states, spin-polarised): 38 s to 1.8 min each on 16 vCPUs, summing to 5.1 min.", "Of these, the runs added for the analysis of the shells (methods run: r²SCAN) used 30 vCPU-minutes.", "Of these, the runs added for the analysis of the Fermi level (methods run: r²SCAN) used 52 vCPU-minutes.", "A calculation may also rest on runs that weren't added for it."]}}